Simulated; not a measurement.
{"formula": "BaAg2BiF8", "space_group": "Pmn2_1", "property": "orbital make-up of the electronic states", "method": {"name": "r²SCAN, with Löwdin's projections of the states", "program": "our DFT code", "known_error": "In our tests on 61 crystals, our DFT code and VASP agreed within 0.05 eV on a centre and 1 point on a share nine times in ten, but another choice of orbitals often changes a share by 10 to 60% of itself, and typically moves a centre by 0.1 eV, or by 0.3 for an early metal's d and 0.7 for a metal's p."}, "notes": ["Our DFT code projects the states on free atoms' orbitals, made orthogonal by Löwdin's method, and our own script averages over energy, so counts and shares are approximate.", "A shell's centre is the mean energy of the middle 80% of its filled states, over all its element's atoms, and its marks are the means around their 10% and 90% points. Its count includes its share of the bonds, so a formally empty shell has one too.", "What a shell has below the lowest energy that is counted, as in the 2s bands of N, O and F, is left out, so its count can be short.", "Energies are from the Fermi level, and states are counted down to −12 eV, or −17 for Ba 5p and Bi 6s. A shell may have gaps between its marks, so its centre is a mean and needn't be a level. Weight in a distant band can pull a mark far out, and the centre too.", "Densities of states are of both spins, and are converged to about 5%, except beside narrow peaks and in dips. Those at the Fermi level are averaged over about 0.1 eV, so beside a steep edge they take in its tail.", "The rest of the states lies in shells that aren't named, such as most elements' outer s, or in no orbital, as between the atoms. Most metals' empty p shells aren't projected on, so their neighbours' counts and shares take in part of that weight.", "The empty d shell of Ba is projected on for the shares, and not for the counts.", "The d shell of Ba is wide enough to take in part of the neighbours' states, so its weight at the Fermi level can be too high.", "These states are calculated without spin–orbit coupling, which would split Ba 5p and Bi 6p.", "The remaining notes are on the crystal's structure and ground state.", "Without a U, r²SCAN can turn an insulating oxide or halide with moments into a metal.", "r²SCAN can give a metal moments that are too large, or that the real one lacks, and can choose the wrong order."], "structure": {"cell": {"a": 5.746, "b": 5.702, "c": 11.814}, "sites": [["Ag", "2a", 0, 0.2112, 0], ["Ag", "2a", 0, 0.7173, 0.2523], ["Ba", "2a", 0, 0.2937, 0.5006], ["Bi", "2a", 0, 0.7914, 0.7497], ["F", "4b", 0.2319, 0.9882, 0.8848], ["F", "4b", 0.2403, 0.5029, 0.8418], ["F", "4b", 0.2415, 0.6053, 0.6138], ["F", "4b", 0.2422, 0.0715, 0.6586]], "relaxed_in": "r²SCAN", "starting_structure": "a calculated one from the Alexandria database"}, "values": {"filled_shells": {"Ag 4d": {"electrons_per_atom": 9.6, "centre_eV": -2.07, "lower_mark_eV": -4.4, "upper_mark_eV": -0.9}, "Ba 5p": {"electrons_per_atom": 5.9, "centre_eV": -10.54, "lower_mark_eV": -10.6, "upper_mark_eV": -8.6}, "Bi 6s": {"electrons_per_atom": 1.9, "centre_eV": -8.4, "lower_mark_eV": -10.0, "upper_mark_eV": -1.6}, "Bi 6p": {"electrons_per_atom": 0.9, "centre_eV": -5.08, "lower_mark_eV": -5.6, "upper_mark_eV": -3.1}, "F 2p": {"electrons_per_atom": 5.7, "centre_eV": -3.73, "lower_mark_eV": -5.2, "upper_mark_eV": -2.1}}, "states_at_the_fermi_level_per_eV_per_atom": 0.59, "mean_states_per_eV_per_atom_in_ranges_from_the_fermi_level": {"−1.5 to 0 eV": 0.48, "−0.3 to 0 eV": 0.26, "0 to 0.3 eV": 0.29, "0 to 1.5 eV": 0.058}, "shares_at_the_fermi_level_percent": {"Ag 4d": 66, "F 2p": 30, "Bi 6p": 1, "Bi 6s": 1, "the rest": 2}, "states_at_the_fermi_level_per_eV_per_atom_of_its_element": {"Ag 4d": 2.35, "Ba 5d": 0.024, "Bi 6s": 0.04, "Bi 6p": 0.057, "F 2p": 0.27}}, "ground_state": {"method": "r²SCAN", "program": "our DFT code", "energy_above_hull_meV_per_atom": 56, "magnetic_order": "ferromagnetic"}, "notes_on_the_results": {"notes": ["Within 1.5 eV of the Fermi level the density of states, per eV and atom and averaged over about 0.1 eV, is highest (1.52) at the lower end of that range. Within 1.5 eV of the Fermi level it is lowest (0.000) at the upper end of that range.", "The remaining notes are on the crystal's structure and ground state.", "The crystal's relaxation began in space group I-4m2 with 12 atoms in the primitive cell, and didn't keep that symmetry.", "The ground state's Fermi level lies about 0.2 eV above a gap of about 0.3 eV, with 2 electrons between them for every 24 atoms, and about 0.1 eV below a gap of about 3.6 eV, with 2 holes between them for every 24 atoms."]}, "run_times": {"this_property": ["Our DFT code, r²SCAN single point with density of states, 2 runs (48 atoms, 54 k-points, 432-point k-mesh for the density of states, spin-polarised): 13 to 16 min each on 16 vCPUs (AMD EPYC).", "Of these, the runs added for the analysis of the shells (methods run: r²SCAN) used 3.5 vCPU-hours.", "Of these, the runs added for the analysis of the Fermi level (methods run: r²SCAN) used 4.2 vCPU-hours.", "A calculation may also rest on runs that weren't added for it."]}}